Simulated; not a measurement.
{"subject": "Segregation of Cl in place of Si to the coherent interface of C54 TiSi2(001) with O-terminated α-quartz SiO2(0001)", "series": ["Guests in place of Si at the coherent interface of C54 TiSi2(001) with O-terminated α-quartz SiO2(0001), in which the guest changes", "Cl in place of Si at the interfaces of TiSi2 (C54), in which the other material or the faces that meet changes"], "method": "Plane-wave PAW r²SCAN, at a cutoff of 540 eV, with no spin–orbit coupling, zero-point energy or entropy. The periodic cell has 108 sites and one guest for every 0.59 nm² of the interface, 8.2 Å from its images. Its size is fixed, and its second interface, whose atoms are held, is 12.8 Å away across the TiSi2. The learned potential PET-MAD proposed forms at the interface from 64 starts. r²SCAN relaxed 7 of those forms, mostly the likeliest to be lowest. The perfect crystal, in a cell of 96 sites, was searched likewise. Throughout, the perfect crystal included, the guest replaces one Si atom. It may prefer another sort of site, which isn't compared here. A guest beside a vacancy wasn't tried, and a large one may lie lower there. Nor was it tried on the sites of the SiO2 or inside that, where it may lie lower. Relaxations ran to 0.015 eV/Å, looser than the program's default, on 6 k-points with a Gaussian smearing of 0.25 eV. Each energy is a single point on 41 k-points, at a smearing of 0.15 eV, with a search for lower electronic states, extrapolated to no smearing. In those the program solves a few k-points and interpolates to the rest, which isn't its default, and the search's trials take a coarser mesh. The other cells' meshes are about as dense. The other methods are such single points on r²SCAN's lowest structures, scaled to their own volume of TiSi2: PBEsol (510 eV, lengths × 0.996) and RPBE (510 eV, lengths × 1.0114). Neighbours are an element's atoms up to 1.25 times as far as its nearest. A segregation energy is a form's energy less that of the guest's lowest form in the perfect crystal, so a negative one means that the interface binds it. Whether the guest would dissolve or precipitate isn't tested.", "known_errors": "In our tests on 6 cases at interfaces, twice the area moved the lowest segregation energy by 0.04 eV on average (8% of the mean size, and at most 0.11 eV), and the change in the work of separation by 0.07 eV on average (8% of the mean size, and at most 0.18 eV). Harder searches on other potentials found a form over 0.05 eV lower, in the bulk or at the interface, in none of 20 random cases, and on the faces in 4 of 20. None of those tests had a compound wire or SiO2. ", "lab_check": "Too few measurements could be compared to pass or fail our segregation energies at interfaces. Against the only one, a loosely measured enthalpy at Al's interface with Al₂O₃, r²SCAN bound the guest too weakly, by 57% of the measured size.", "clean_interface": {"method": "r²SCAN", "surface_cells_of_wire_and_partner": [1, 1], "angle_between_their_shortest_lattice_vectors_deg": 0.1, "wire_strain_percent": 0, "partner_principal_strains_percent": [-2.9, -3.4], "wire_thickness_A": 12.8, "partner_thickness_A": 11.4, "wire_atoms_in_a_full_layer": 9, "wire_atoms_added_at_the_interface": -6, "wires_outer_layers": [{"atoms": 3, "spacing_from_the_partners_first_layer_A": 0.36}, {"atoms": 9, "spacing_from_the_partners_first_layer_A": 2.23}], "pairs_across_the_interface": {"Si-O": {"shortest_A": 1.65, "within_2.12_A": {"pairs_per_nm2": 6.8, "mean_A": 1.7}}, "Si-Si": {"shortest_A": 2.88}, "Ti-O": {"shortest_A": 1.94, "within_2.71_A": {"pairs_per_nm2": 11.9, "mean_A": 2.22}}, "Ti-Si": {"shortest_A": 2.91, "within_3.25_A": {"pairs_per_nm2": 3.4, "mean_A": 3.07}}}, "work_of_separation_J_m2": 6.42, "parted_face": "The faces keep the interface's own arrangement or number of atoms, so they aren't both perfect.", "work_of_adhesion_against_a_perfect_face_J_m2": 6.09, "work_of_parting_one_layer_within_the_wire_J_m2": 3.26, "bonds_that_the_partners_bare_face_formed_A": {"O-O": [1.61, 1.61, 1.61]}, "found_by": "learned potentials' searches over translations and the number of the wire's formula units, with the lowest forms relaxed in r²SCAN. The orientation and termination were chosen, and the interface was kept sharp."}, "in_the_perfect_crystal": [{"form": "in place of Si", "r²SCAN": {"site_without_the_guest": {"neighbours": "5 Si at a mean 2.66 Å and 5 Ti at a mean 2.67 Å", "Voronoi_volume_A3": 13.9}, "guest_to_neighbours_A": {"Ti": [2.49, 2.5, 2.67, 2.68, 2.75], "Si": [2.79, 2.79, 2.79, 2.94, 2.94, 3.22, 3.22, 3.23, 3.24]}, "guest_Voronoi_volume_A3": 14.9, "largest_move_of_the_host_A": 0.28, "guest_Bader_charge_e": -0.83}}], "at_the_interface": [{"form": "in place of Si, 0.8 Å from the plane (the roomiest site)", "such_places_per_nm2": 1.7, "r²SCAN": {"site_without_the_guest": {"neighbours": "4 Si at a mean 2.64 Å and 4 Ti at a mean 2.71 Å", "Voronoi_volume_A3": 18.2}, "guest_off_that_site_A": 0.73, "guest_to_neighbours_A": {"Ti": [2.62, 2.76, 2.78, 2.89], "Si": [2.95, 2.98, 3.06, 3.21, 3.46, 3.48], "O": [3.11, 3.31, 3.52, 3.56, 3.67, 3.86]}, "guest_Voronoi_volume_A3": 20.5, "largest_move_of_the_host_A": 0.33, "guest_Bader_charge_e": -0.73, "segregation_energy_eV": -2.13}}, {"form": "off its site, 0.5 Å from the plane, towards the SiO2, with one Si site (the tightest) left empty 3.1 Å away", "such_places_per_nm2": 1.7, "r²SCAN": {"site_without_the_guest": {"neighbours": "2 O at a mean 1.71 Å", "Voronoi_volume_A3": 11.6}, "guest_off_that_site_A": 3.07, "guest_to_neighbours_A": {"Si": [2.23], "O": [2.74, 2.86, 2.95, 3.14, 3.27, 3.43], "Ti": [2.79, 3.08]}, "guest_Voronoi_volume_A3": 19.6, "largest_move_of_the_host_A": 1.19, "guest_Bader_charge_e": -0.74, "segregation_energy_eV": -1.61}}, {"form": "in place of Si, 1.4 Å from the plane", "such_places_per_nm2": 1.7, "r²SCAN": {"site_without_the_guest": {"neighbours": "4 Si at a mean 2.55 Å, 4 Ti at a mean 2.72 Å and 4 O at a mean 3.54 Å", "Voronoi_volume_A3": 15.7}, "guest_off_that_site_A": 0.56, "guest_to_neighbours_A": {"Ti": [2.58, 2.66, 2.67, 2.86], "Si": [2.85, 2.93, 2.97, 3.05, 3.14, 3.33, 3.56], "O": [2.88, 3.23, 3.34, 3.56]}, "guest_Voronoi_volume_A3": 18.4, "largest_move_of_the_host_A": 0.57, "guest_Bader_charge_e": -0.75, "segregation_energy_eV": -1.49}}, {"form": "in place of Si, on the plane", "such_places_per_nm2": 1.7, "r²SCAN": {"site_without_the_guest": {"neighbours": "4 Si at a mean 2.55 Å and 4 Ti at a mean 2.76 Å", "Voronoi_volume_A3": 15.9}, "guest_off_that_site_A": 1.22, "guest_to_neighbours_A": {"Si": [2.12], "Ti": [2.68, 3.04], "O": [2.92, 2.92, 2.99, 3.02, 3.05, 3.35, 3.59]}, "guest_Voronoi_volume_A3": 19.1, "largest_move_of_the_host_A": 0.45, "guest_Bader_charge_e": -0.83, "segregation_energy_eV": -1.39}}, {"form": "off its site, 0.2 Å from the plane, with one Si site left empty 1.7 Å away", "such_places_per_nm2": 1.7, "r²SCAN": {"site_without_the_guest": {"neighbours": "4 Si at a mean 2.52 Å and 4 Ti at a mean 2.73 Å", "Voronoi_volume_A3": 15.5}, "guest_off_that_site_A": 1.73, "guest_to_neighbours_A": {"Si": [2.19], "Ti": [2.59, 2.74], "O": [2.89, 2.9, 3.0, 3.26]}, "guest_Voronoi_volume_A3": 21.0, "largest_move_of_the_host_A": 0.86, "guest_Bader_charge_e": -0.8, "segregation_energy_eV": -1.12}}, {"form": "off its site, on the plane, with one Si site left empty 2.1 Å away", "such_places_per_nm2": 1.7, "r²SCAN": {"site_without_the_guest": {"neighbours": "2 O at a mean 1.70 Å", "Voronoi_volume_A3": 12.3}, "guest_off_that_site_A": 2.13, "guest_to_neighbours_A": {"Si": [2.44, 2.65, 3.03], "Ti": [2.57, 2.89], "O": [2.81, 2.82, 3.14, 3.2, 3.26]}, "guest_Voronoi_volume_A3": 18.9, "largest_move_of_the_host_A": 1.5, "guest_Bader_charge_e": -0.69, "segregation_energy_eV": -1.07}}], "lowest_form": {"segregation_energy_eV": {"r²SCAN": -2.13, "PBEsol": -1.86, "RPBE": -2.08}, "agreement": "The methods agree on the sign. In r²SCAN, PBEsol and RPBE the interface binds the guest. They span 0.27 eV, or 13% of the largest."}, "cohesion": {"method": "The cell is parted between its two materials by 13 Å of vacuum, with a dipole correction, and relaxed. The change in the work of separation is the guest's energy on the faces less that in its lowest form at the interface (Rice and Wang's measure), so a positive one strengthens it and a negative one embrittles it. This is ideal brittle parting, with no plasticity, and it matters only as far as the guest gathers there. r²SCAN relaxed 4 of the potential's forms on the faces. The two materials stay joined at the cell's second interface.", "lab_check": "This sort missed its lab check, of the sign of a guest's effect on adhesion. With the guest in the lowest form that counted on either face, r²SCAN (in some cases r²SCAN+rVV10) had the right sign in 12 of 13 cases where it lowers a measured adhesion, and in 6 of 11 where it raises one (3 of 11 before we found values on oxides' faces unsound, and stopped counting them). With the guest kept on the wire's face those were 9 of 13 and 9 of 11. Most of the measurements are loose, and a bare face can be far more reactive than a real one.", "doubts": ["The bare oxygen-rich face is far more reactive than a real one, and the lowest way of pairing its oxygens wasn't searched for.", "Some of these results are doubtful; see the notes after them."], "with_the_guest_on_the_face_of_the_wire": {"form": "0.6 Å beyond the outermost plane of the face of TiSi2, with one Si site left empty 2.5 Å away", "r²SCAN": {"site_without_the_guest": {"neighbours": "2 Si at a mean 2.33 Å and 3 Ti at a mean 2.77 Å"}, "guest_off_that_site_A": 2.49, "guest_to_neighbours_A": {"Ti": [2.32, 2.54]}, "largest_move_of_the_host_A": 0.21, "guest_Bader_charge_e": -0.71, "change_in_work_function_eV": 0.03, "segregation_energy_eV": -3.92}, "change_in_work_of_separation_eV_per_guest": {"r²SCAN": -1.78, "PBEsol": -1.91, "RPBE": -1.88}, "at_this_coverage": {"r²SCAN": {"J_m2": -0.48, "percent_of_the_clean_work": -7.5}}, "agreement": "The methods agree on the sign. In r²SCAN, PBEsol and RPBE it lowers the work of this parting, which may not be the easiest. They span 0.13 eV, or 7% of the largest."}, "with_the_guest_on_the_face_of_the_other_material": "No value is given. That parting may be the easier one.", "notes_on_the_results": {"doubts": ["Relaxed again without the guest, the host of the form on the TiSi2 ends in another form, 0.56 eV below the clean parted cell in r²SCAN. The guest's energies there count from that host. If it takes that form only once the guest has gone, they're too high by as much.", "In r²SCAN and RPBE, on the faces, the cell without the guest is magnetic, which may be an artefact.", "The clean TiSi2 parts more easily within itself, so this isn't where the joint would break, and its own atoms may also gain by staying on the other face.", "So its faces are metastable, and the value of a guest that disturbs them is unsure by up to about 1.6 eV."]}}, "structure": {"about": "The lowest form at the interface, relaxed in r²SCAN, in Å, from the guest outwards. The interface is normal to z.", "cell": [[7.115, 4.132, 0.0], [-7.158, 4.132, 0.0], [-1.769, 0.437, 24.259]], "atoms": "Cl 0.00 0.00 0.00; Ti -2.25 -1.23 -0.58; Ti 2.36 -1.30 -0.59; Ti 0.15 2.73 -0.50; Ti -1.02 0.75 -2.60; Si 0.13 -2.89 -0.60; Si -2.41 1.64 -0.63; Si 2.60 1.44 -0.75; O 0.44 2.65 1.57; Si 1.34 -0.63 -2.85; O -2.26 -1.67 1.75; Si -0.99 -1.95 -2.67; Si -1.28 -3.01 1.18; O 2.66 -1.62 1.64; O 2.39 0.88 2.49; O -0.64 -0.50 3.58; Ti 2.42 2.42 1.38; Si 1.34 2.14 -2.71; Si -2.14 -0.65 3.07; O -2.80 0.73 2.56; Si -3.68 1.08 1.19; Si 2.71 -0.60 2.95; O -0.53 -3.44 2.58; Si -3.43 -0.59 -2.70; Ti 1.35 -3.34 -2.73; Si 0.19 3.44 2.96; O 1.75 -1.23 4.10; Ti 3.76 0.77 -2.77; Si -4.72 -0.03 -0.57; Si 4.81 -0.02 -0.52; Si 0.31 -1.07 4.77; O -0.61 2.68 4.14; Si -1.09 -0.60 -4.82; Si 3.70 -1.93 -2.74; Ti 1.32 0.79 -4.89; Si -1.03 2.16 -4.81; O -3.03 -1.30 4.25; Si 1.35 -1.96 -4.88; O 4.20 -0.64 3.57; O -0.21 -2.48 5.35; Ti -1.05 -3.35 -4.82; Si -2.07 2.96 4.80; Ti -3.46 0.77 -4.85; O 2.05 1.67 5.39; O 0.29 -0.07 6.04; Si 1.25 3.51 -4.85; Si 3.68 -0.61 -4.88; O -2.62 1.59 5.42; Si -3.39 -1.92 -4.86; O -5.40 -0.52 3.54; Si 6.08 -0.63 -2.68; Si -4.52 -1.07 4.83; Si 1.21 1.11 6.65; Ti 0.13 -1.27 -6.98; Si 0.07 1.46 -7.00; Si -2.21 0.10 -6.97; Si -1.08 -3.03 6.60; Si 2.54 0.09 -7.00; O -4.54 -0.01 6.03; Si -3.54 1.10 6.66; O 0.25 2.24 7.28; O -2.04 -1.90 7.22; O 5.14 -0.10 6.00; Si 2.49 -2.68 -7.01; Ti 2.48 2.85 -6.98; O 2.70 -1.85 7.25; Si 0.18 -4.02 -6.98; O 2.22 0.61 7.81; O -2.59 0.55 7.82; O -0.10 -3.53 7.78; Ti 4.90 -1.29 -6.98; Si 4.84 1.46 -6.99; Si -2.00 -0.82 8.43; Si 2.76 -0.76 8.45; O -0.50 -0.62 8.97; Si 0.36 3.36 8.45; Si 0.10 0.12 -9.13; Si -2.29 1.43 -9.09; Si 0.12 -2.70 -9.09; Ti -2.27 -1.28 -9.17; Si 2.48 1.43 -9.09; Ti 2.49 -1.28 -9.18; Ti 0.09 2.86 -9.17; O 4.27 -0.60 8.98; O 1.88 -1.22 9.72; O -0.51 2.93 9.73; O -2.87 -1.29 9.71; Si -4.66 0.12 -9.13; Si 0.37 -1.11 10.26; Si 4.86 0.12 -9.12; O -5.24 -0.63 8.97; Si -2.03 3.04 10.26; Si -4.38 -1.13 10.25; O -0.08 -2.48 10.95; O 2.27 1.64 10.95; Si -0.87 -2.00 -11.12; O -2.49 1.67 10.95; Si 1.24 -0.48 -11.31; Si 1.49 2.13 -11.12; O 0.25 0.04 11.43; Ti -1.07 0.71 -11.54; Si -3.51 -0.48 -11.33; Si 3.89 -2.01 -11.13; Ti 1.33 -3.43 -11.54; Ti 3.69 0.70 -11.53; O -4.48 0.02 11.42; O 5.02 0.04 11.44; Si 5.99 -0.48 -11.31"}, "run_times": ["relaxations with the learned potential PET-MAD, which propose the guest's sites, 3 runs (96 to 108 atoms): 51 to 352 s each on 16 vCPUs (Intel Xeon).", "r²SCAN relaxation, 23 runs (96 to 108 atoms): 93 to 2,891 s each on 8 vCPUs (AMD EPYC, Intel Xeon).", "r²SCAN single point, with a search for lower electronic states, in the DFT code, 9 runs (96 to 108 atoms): 337 to 1,717 s each on 8 vCPUs (AMD EPYC, Intel Xeon).", "PBEsol stresses of the perfect crystal, for its lattice, in the DFT code (6 atoms): 76 s on 16 vCPUs (AMD EPYC).", "PBEsol single point, with a search for lower electronic states, in the DFT code, 5 runs (96 to 108 atoms): 206 to 898 s each on 8 vCPUs (AMD EPYC, Intel Xeon).", "RPBE stresses of the perfect crystal, for its lattice, in the DFT code (6 atoms): 59 s on 16 vCPUs (AMD EPYC).", "RPBE single point, with a search for lower electronic states, in the DFT code, 4 runs (96 to 108 atoms): 172 to 1,574 s each on 8 vCPUs (AMD EPYC, Intel Xeon).", "r²SCAN single point, with a search for lower electronic states, in the DFT code (108 atoms): 41 s on one H200.", "r²SCAN single point, with a search for lower electronic states, in the DFT code, 3 runs (108 atoms): 606 to 1,328 s each on 16 vCPUs (AMD EPYC, Intel Xeon).", "PBEsol single point, with a search for lower electronic states, in the DFT code, 2 runs (108 atoms): 29 to 30 s each on one H100.", "RPBE single point, with a search for lower electronic states, in the DFT code, in which at least one calculation stopped for want of memory: 162 s on 8 vCPUs (Intel Xeon).", "RPBE single point, with a search for lower electronic states, in the DFT code, 3 runs (108 atoms): 22 to 31 s each on one H100.", "PBEsol single point, with a search for lower electronic states, in the DFT code (108 atoms): 22 s on one H200.", "RPBE single point, with a search for lower electronic states, in the DFT code (108 atoms): 28 s on one H200."]}